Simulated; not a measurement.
{"formula": "ScZrCu4Al2", "space_group": "P4/mmm", "property": "plasma frequency and Fermi velocity", "method": {"name": "r²SCAN", "program": "The DFT code and BoltzTraP2 26.3.1", "known_error": "In our tests on 28 metals, its plasma frequencies missed the measured ones by 13% in the median and were mostly too high, most of all in the magnets Fe and FeSn, at 1.7 and 2.6 times the measured."}, "notes": ["BoltzTraP2 interpolated the bands from 168 irreducible k-points. The sums over the Fermi surface are at 300 K, without spin–orbit coupling. The plasma frequency is Drude's, unscreened. All electrons are taken to have one mean free path λ, which isn't calculated. Correlations that make electrons heavier are left out."], "values": {"plasma_frequency_eV": 4.66, "rms_fermi_velocity_1e5_m_per_s": 7.49, "resistivity_times_mean_free_path_1e-16_ohm_m2": 17.4, "lowest_plasma_frequency_eV": 4.64, "highest_plasma_frequency_eV": 4.66, "resistivity_times_mean_free_path_along_best_axis_1e-16_ohm_m2": 17.4, "resistivity_times_mean_free_path_along_worst_axis_1e-16_ohm_m2": 17.4}, "structure": {"cell": {"a": 4.362, "c": 6.197}, "sites": [["Sc", "1a", 0, 0, 0], ["Zr", "1d", 0.5, 0.5, 0.5], ["Cu", "4i", 0, 0.5, 0.2455], ["Al", "1b", 0, 0, 0.5], ["Al", "1c", 0.5, 0.5, 0]], "relaxed_in": "r²SCAN", "starting_structure": "a calculated one from the Open Quantum Materials Database"}, "ground_state": {"method": "r²SCAN", "program": "dft", "energy_above_hull_meV_per_atom": 0, "magnetic_order": "none"}, "notes_on_the_results": {"notes": ["The plasma frequency is 4.66 eV in the ab plane and 4.64 along c, with a root mean square of 4.66. On their own k-mesh, these sums have 0.22 states per eV and atom at the Fermi level."]}, "run_times": {"this_property": ["r²SCAN single point with band energies, 2 runs (8 atoms, 392 k-points): 14 s (bands at 75 k-points) and 18 s (bands at 168 k-points) on 4 vCPUs (AMD EPYC).", "r²SCAN single point with band energies (8 atoms, 392 k-points, bands at 320 k-points): 11 s on 16 vCPUs (AMD EPYC).", "BoltzTraP2, band interpolation and Boltzmann transport, 2 runs (8 atoms, 4 bands): 6 s (75 irreducible k-points) and 6 s (168 irreducible k-points) on 4 vCPUs (Intel Xeon).", "Together these used 5.9 vCPU-minutes."]}}